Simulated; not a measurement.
{"formula": "Ag2Zn0.75Fe0.25SiS4", "space_group": "Pc", "property": "random alloy", "of": {"alloy": "Ag2Zn1-xFexSiS4", "x": 0.25}, "method": {"name": "r²SCAN on a special quasirandom cell of 128 atoms, at 0 K and without the entropy of mixing; the gap is HSE06's without spin–orbit coupling, from that cell's highest filled level to its lowest empty one", "program": "The DFT code, and icet 4.0 for the arrangement", "known_error": "In our tests on 44 magnetic insulators of 3d metals, HSE06 missed the measured gap, mostly an edge of absorption, by 0.7 eV on average, and was usually too wide."}, "notes": ["The gap is that of one small arrangement, whose outermost levels may lie on a few atoms, so it can differ in a larger cell.", "In our tests two codes' mixing energies differed by up to 1.3 meV per atom, which here would be 0.06 eV in the interaction parameter.", "Without a U, r²SCAN's gap in a compound with moments on an open d shell can be several times too narrow, or missing.", "r²SCAN can choose the wrong magnetic order for an end member, or give one to a crystal that really has none.", "The cell holds only 4 Fe atoms, so it is a rough stand-in for a random alloy.", "The distances are means over each shared site's 4 nearest atoms."], "values": {"band_gap_eV": 2.98, "mixing_energy_meV_per_atom": 0.1, "interaction_parameter_eV_per_shared_site": 0.003, "formation_energy_eV_per_atom": -0.587, "net_spin_moment_μB_per_atom": 0.0, "mean_sizes_of_spin_moments_in_atomic_spheres_μB": {"Fe": 3.26}, "density_g_per_cm3": 4.33, "volume_Å3_per_atom": 20.84, "volume_above_vegards_law_percent": 0.0, "mean_nearest_neighbour_distances_Å": {"Zn–S": 2.34, "Fe–S": 2.33}}, "structure": {"cell": {"a": 6.429, "b": 6.566, "c": 10.144, "beta": 128.86}, "sites": [["Ag", "2a", 0, 0.1526, 0], ["Ag", "2a", 0.2346, 0.3204, 0.7468], [{"Zn": 0.75, "Fe": 0.25}, "2a", 0.7429, 0.315, 0.2414], ["Si", "2a", 0.4987, 0.1844, 0.4947], ["S", "2a", 0.1528, 0.199, 0.4803], ["S", "2a", 0.4102, 0.316, 0.2723], ["S", "2a", 0.6125, 0.1258, 0.0071], ["S", "2a", 0.8179, 0.3406, 0.7192]], "relaxed_in": "r²SCAN", "starting_structure": "one between the relaxed Ag2ZnSiS4 and Ag2FeSiS4, both begun in the structure of Ag2ZnSiS4, which is a calculated one from the Materials Project"}, "ground_state": {"method": "r²SCAN", "program": "dft", "energy_above_hull_meV_per_atom": 2}, "notes_on_the_results": {"notes": ["The cell's spins were started in the antiferromagnetic order that was found for Ag2FeSiS4. No other start was tried, so a lower state may exist, and a real alloy's spins may be disordered. The mixing energy is taken from each end member's own lowest state, which for Ag2ZnSiS4 has no moments.", "The structure is the supercell's average, in Ag2ZnSiS4's symmetry, and the atoms lie up to 0.05 Å from its sites. A learned potential took the relaxation's first steps, and DFT finished it.", "The formation energy is relative to fcc Ag, hcp Zn, ferromagnetic bcc Fe, diamond Si and orthorhombic S₈."]}, "run_times": {"this_property": ["r²SCAN single point (16 atoms, 36 k-points, spin-polarised): 26 s on 4 vCPUs (AMD EPYC).", "r²SCAN single point (16 atoms, 120 k-points): 10 s on 16 vCPUs (AMD EPYC).", "r²SCAN relaxation (16 atoms, 36 k-points, 4 steps): 7 s on 16 vCPUs (AMD EPYC).", "r²SCAN single point with band energies (16 atoms, 36 k-points, bands at 74 k-points): 14 s on 16 vCPUs (AMD EPYC).", "r²SCAN single point with band energies (16 atoms, 36 k-points, bands at 10 k-points): 20 s on 4 vCPUs (AMD EPYC).", "The learned potential PET-OMat, first guess at the structure, which DFT may not use (16 atoms): 9 s on 4 vCPUs (AMD EPYC).", "r²SCAN single point, 4 runs (16 atoms): from 16 s (36 k-points, light settings) to 31 s (36 k-points, spin-polarised) on 4 vCPUs (AMD EPYC), summing to 88 s.", "r²SCAN single point, 16 runs (spin-polarised): from 11 s (16 atoms, 36 k-points, light settings) to 7.5 min (128 atoms, 18 k-points) on 16 vCPUs, summing to 13 min.", "r²SCAN relaxation, 2 runs (spin-polarised): 25 s (16 atoms, 60 k-points, 5 steps) and 8.1 min (128 atoms, 12 k-points, 4 steps) on 16 vCPUs (AMD EPYC).", "r²SCAN single point with band energies, 4 runs (spin-polarised): from 86 s (32 atoms, 54 k-points, bands at 44 k-points) to 22 min (128 atoms, 18 k-points, bands at 49 k-points) on 16 vCPUs (AMD EPYC), summing to 41 min.", "The learned potential PET-OMat, relaxations of the shaken end members, with the choice of their supercell (128 atoms): 84 s on 4 vCPUs (AMD EPYC).", "icet and the learned potential PET-OMat, search for a special quasirandom structure, and its relaxation to start DFT from (128 atoms): 85 s on 4 vCPUs (AMD EPYC).", "HSE06 single point with band energies (128 atoms, 4 k-points, bands at 1 k-point, spin-polarised): 12 min on 32 vCPUs (AMD EPYC).", "Together these used 23 vCPU-hours.", "Its runs, timed or not, include those on its pure end members."]}}